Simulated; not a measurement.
{"formula": "Bi2Te2Se", "space_group": "P2_1/m", "property": "Bader charges", "method": {"name": "r²SCAN+rVV10, with Bader's analysis of the density", "program": "our DFT code", "known_error": "In our tests on over 100 crystals, our DFT code's and VASP's mean charges of an element differed by 0.01 e in the median, and by about 0.3 e at most, in perchlorates, where our DFT code's match a calculation with all the electrons."}, "notes": ["Sites are numbered by element in the order of the structure's list, and are given only where an element's atoms differ by 0.05 e or more.", "A Bader charge is not an oxidation state: in a salt it's usually smaller, and in an alloy it also counts how the atoms share the space.", "Our own script averages the atoms' charges, and gives any maximum of the density on a bond between two like atoms of a non-metal or metalloid to those atoms.", "The values leave out spin–orbit coupling.", "The remaining notes are on the crystal's structure and ground state.", "The ground state's two gaps alone don't show whether spin–orbit coupling has inverted the bands.", "Without spin–orbit coupling, the gap in r²SCAN+rVV10 of a compound of Pb, Bi or Po can be far wider than the real one, as it is in PbTe and Bi₂Te₃.", "With spin–orbit coupling a gap in r²SCAN+rVV10 is usually too narrow, unless the bands are inverted, so it needn't be nearer the real one than the gap without."], "structure": {"cell": {"a": 6.26, "b": 4.349, "c": 12.386, "beta": 101.61}, "sites": [["Bi", "2e", 0.1125, 0.25, 0.1495], ["Bi", "2e", 0.2796, 0.25, 0.5878], ["Te", "2e", 0.6333, 0.25, 0.2397], ["Te", "2e", 0.8106, 0.25, 0.6152], ["Se", "2e", 0.7451, 0.25, 0.9628]], "relaxed_in": "r²SCAN+rVV10", "starting_structure": "a calculated one from the Alexandria database"}, "values": {"mean_charges_e": {"Bi": 0.89, "Te": -0.56, "Se": -0.66}, "charges_of_unlike_sites_e": {"Bi1": 1.02, "Bi2": 0.77, "Te1": -0.49, "Te2": -0.64}, "mean_basin_volumes_Å3": {"Bi": 26.9, "Te": 39.0, "Se": 33.3}}, "ground_state": {"method": "r²SCAN+rVV10", "program": "our DFT code", "energy_above_hull_meV_per_atom": 95, "magnetic_order": "none"}, "notes_on_the_results": {"notes": ["The remaining notes are on the crystal's structure and ground state.", "Started from a learned potential's guess instead, DFT relaxes the crystal into another form, with space group P2_1/m and 34.88 Å³ per atom, which is 52 meV per atom lower.", "The crystal lies 95 meV per atom above another structure of this formula, one from the Materials Project in space group R-3m."]}, "run_times": {"this_property": ["Our DFT code, r²SCAN+rVV10 single point with Bader charges (10 atoms, 120 k-points): 10 s on 16 vCPUs (AMD EPYC)."]}}